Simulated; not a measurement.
{"formula": "CsSc(SeO3)2", "space_group": "Pnma", "property": "the gap in a hybrid made for molecules, with unscreened exchange at long range", "method": {"name": "a long-range corrected hybrid, starting from the crystal as relaxed in r²SCAN", "program": "dft", "settings": {"hybrid": "CAM-B3LYP"}, "run_in": "CAM-B3LYP", "as_run": ["The DFT code calculated the crystal as relaxed in r²SCAN, with no atom moved, in CAM-B3LYP, which has 19% exact exchange at short range and 65% at long range, with parameters fitted to molecules."], "in_general": "CAM-B3LYP (Yanai et al., 2004) and LC-ωPBE (Vydrov and Scuseria, 2006) lack a crystal's screening. Spin–orbit coupling and zero-point motion are left out. Allowing for those, in our tests CAM-B3LYP's gaps were 1 to 3 eV too wide in semiconductors and main-group oxides, and LC-ωPBE's 4 to 5, reaching 5 and 7 with partly filled d shells. CAM-B3LYP was within about 1 eV in alkali halides and alkaline-earth fluorides. The DFT code gives the levels and the moments. Our own scripts find the band edges, taking levels between the k-mesh's points from a like hybrid of shorter range."}, "notes": ["The DFT code calculated the crystal as relaxed in r²SCAN, with no atom moved, in CAM-B3LYP, which has 19% exact exchange at short range and 65% at long range, with parameters fitted to molecules."], "values": {"band_gap_by_CAM-B3LYP_in_eV": 9.05}, "structure": {"cell": {"a": 17.629, "b": 5.629, "c": 7.015}, "sites": [["Cs", "4c", 0.1064, 0.25, 0.1299], ["Sc", "4c", 0.3705, 0.25, 0.1465], ["Se", "4c", 0.0314, 0.25, 0.6091], ["Se", "4c", 0.2505, 0.25, 0.5844], ["O", "4c", 0.315, 0.25, 0.405], ["O", "4c", 0.4348, 0.25, 0.8848], ["O", "8d", 0.0524, 0.0139, 0.7518], ["O", "8d", 0.1953, 0.0164, 0.5209]], "relaxed_in": "r²SCAN", "starting_structure": "a measured one from the Crystallography Open Database"}, "notes_on_the_results": {"notes": ["Band gap (CAM-B3LYP): 9.05 eV, indirect, from a point near k = (0, 0.25, 0.27) to the zone-boundary point k = (0, 0.5, 0.5). The least direct gap is 9.09 eV, at the zone-boundary point k = (0, 0.5, 0.5). r²SCAN's own gap is 4.76 eV, and its least direct gap is 4.79 eV. Here k is in the reciprocal axes of the conventional cell."]}, "run_times": {"this_calculation": ["CAM-B3LYP single point (40 atoms, 12 k-points): 3.8 min on 32 vCPUs (Intel Xeon).", "The DFT code, double-range-separated hybrid single point with band energies (40 atoms, 12 k-points, bands at 9 k-points): 7.2 min on 32 vCPUs (AMD EPYC).", "Together these used 5.8 vCPU-hours."]}}